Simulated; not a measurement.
{"material": "amorphous Sb₂₅Te₇₅", "family": "chalcogenide glasses", "design": {"Ge": 0, "As": 0, "Sb": 25, "Si": 0, "Ga": 0, "chalcogens": {"Te": 100}}, "nominal_atomic_percent": {"Sb": 25, "Te": 75.0}, "method": "One small cell of this glass, which a learned potential quenched from the melt. r²SCAN-D3 in the DFT code relaxed the atoms without spin, in a cell whose volume the potential had set, and HSE06 was run on the result. A gap lies between a cell's highest filled and lowest empty levels at Γ. The gap without tail states leaves about four orbitals per hundred atoms out of each band. The formation energy is from the elements' crystals, with no correction. The quench is many orders of magnitude faster than any real melt's, and the glass has no hydrogen or pores, so a deposited film may be denser or lighter. This composition may crystallise or unmix when it is really melted. In tests r²SCAN-D3 lowered the potential's resting cells by 20 to 75 meV/atom, so the potential's structures are approximate. No glass with Sb and without Ge was compared with measurements. In such selenides this potential has given Sb four Se at 2.72 Å, where measured Ge–Ga–Sb–Se glasses have three at 2.58 Å, so this network may be its artefact.", "check_against_measurements": "None of these values has been checked against measurements.", "atoms_in_the_cell": {"Sb": 20, "Te": 60}, "shows_crystalline_order": false, "formation_energy_ev_per_atom": 0.022, "r2scan_gap_ev": 0.419, "r2scan_gap_without_tail_states_ev": 0.964, "hse06_gap_ev": 0.668, "hse06_gap_without_tail_states_ev": 1.251, "relaxation": {"converged": true, "steps": 40, "energy_change_ev": -4.644, "largest_force_left_ev_per_angstrom": 0.048}, "structure_from_the_learned_potential": {"cubic_cell_side_angstrom": 14.024, "positions_angstrom": {"Sb": [[1.92, 10.302, 0.682], [6.536, 10.852, 9.75], [12.936, 1.885, 1.846], [8.745, 7.484, 9.867], [5.71, 9.691, 5.373], [10.628, 3.282, 10.165], [0.185, 12.112, 5.058], [3.754, 7.036, 2.906], [10.182, 3.943, 3.989], [5.806, 12.095, 1.163], [8.92, 1.294, 0.54], [3.375, 5.893, 11.975], [2.489, 14.004, 1.915], [9.15, 5.045, 13.959], [10.904, 10.143, 3.78], [5.018, 2.115, 13.258], [5.871, 3.276, 4.781], [6.839, 6.754, 13.377], [13.173, 8.048, 6.41], [11.246, 11.102, 11.693]], "Te": [[13.506, 5.481, 5.289], [1.997, 1.053, 7.377], [12.012, 4.712, 1.895], [12.106, 1.733, 6.382], [7.712, 4.052, 2.599], [13.206, 2.489, 8.981], [8.448, 2.704, 6.571], [3.227, 11.372, 7.958], [11.504, 1.746, 13.318], [9.859, 4.927, 7.972], [5.923, 13.029, 6.701], [10.421, 8.091, 5.694], [3.166, 12.743, 13.437], [3.623, 9.909, 10.921], [3.139, 4.354, 3.838], [10.493, 1.145, 3.332], [4.872, 4.822, 0.481], [6.563, 5.751, 10.718], [7.942, 0.018, 4.974], [6.941, 7.565, 3.857], [7.633, 9.093, 1.444], [7.732, 2.799, 12.369], [0.47, 11.054, 7.773], [6.196, 5.709, 6.21], [10.11, 7.406, 1.747], [12.688, 7.253, 9.205], [3.868, 0.471, 5.383], [6.758, 2.15, 8.828], [4.086, 8.781, 13.471], [9.56, 0.708, 9.391], [0.759, 5.973, 13.08], [5.724, 0.881, 1.831], [1.789, 2.615, 0.68], [14.014, 10.312, 11.853], [12.037, 13.494, 10.276], [8.735, 11.66, 8.018], [11.675, 8.322, 13.645], [1.086, 7.163, 1.553], [0.661, 2.29, 12.104], [13.793, 12.912, 1.698], [7.968, 9.493, 11.831], [8.38, 12.809, 13.173], [13.79, 9.592, 3.697], [4.711, 4.001, 8.087], [3.125, 8.469, 5.329], [10.898, 6.182, 11.88], [3.48, 13.805, 9.47], [0.632, 13.062, 11.72], [10.78, 9.879, 8.922], [2.695, 7.535, 9.626], [11.035, 12.055, 0.591], [3.638, 11.141, 2.917], [6.177, 13.463, 11.417], [0.611, 5.213, 9.378], [3.158, 3.117, 10.747], [0.288, 1.703, 4.742], [6.485, 8.485, 7.946], [7.839, 11.647, 3.321], [1.991, 5.014, 6.448], [11.465, 12.273, 5.584]]}}, "structure_relaxed_by_dft": {"cubic_cell_side_angstrom": 14.024, "positions_angstrom": {"Sb": [[1.56, 10.143, 0.725], [6.461, 11.256, 8.871], [13.133, 2.423, 2.23], [8.414, 7.125, 9.737], [5.721, 9.774, 4.969], [10.812, 3.303, 10.578], [13.941, 12.313, 5.031], [4.305, 6.866, 2.732], [10.327, 4.712, 4.479], [5.18, 12.047, 0.476], [9.144, 1.036, 0.934], [3.347, 6.114, 12.026], [2.6, 0.293, 2.118], [9.302, 5.404, 14.011], [10.846, 10.133, 3.368], [5.441, 1.482, 13.042], [6.316, 3.116, 5.375], [6.786, 6.598, 13.31], [13.289, 8.013, 5.968], [10.023, 10.99, 10.938]], "Te": [[13.906, 5.644, 4.424], [1.939, 0.884, 8.054], [12.006, 5.552, 2.338], [12.583, 1.357, 6.264], [8.1, 3.859, 2.927], [13.427, 2.75, 9.626], [8.647, 1.848, 7.085], [2.744, 10.834, 7.698], [11.728, 2.012, 13.831], [9.642, 4.336, 8.184], [5.38, 12.636, 6.193], [10.495, 8.031, 5.416], [2.866, 13.386, 13.468], [3.339, 9.901, 10.617], [3.713, 4.395, 4.029], [10.714, 1.82, 4.192], [5.177, 4.854, 0.79], [6.478, 5.291, 10.833], [7.652, 13.676, 5.029], [6.937, 7.151, 4.035], [7.079, 9.092, 1.261], [8.131, 2.564, 12.79], [0.026, 10.785, 7.716], [6.724, 5.684, 6.412], [9.601, 7.882, 1.454], [12.397, 6.702, 8.434], [2.911, 0.618, 5.372], [6.662, 1.217, 8.959], [4.003, 9.386, 13.359], [10.079, 0.53, 10.558], [0.558, 6.587, 12.567], [5.987, 0.743, 1.699], [1.852, 3.018, 1.102], [13.972, 9.975, 11.657], [12.311, 13.412, 9.38], [9.164, 11.778, 8.111], [11.536, 9.298, 13.176], [1.086, 7.314, 1.21], [0.692, 2.606, 12.469], [13.872, 13.645, 2.259], [7.532, 9.563, 11.257], [8.99, 12.397, 13.795], [13.769, 9.896, 3.459], [5.097, 3.354, 8.176], [2.846, 8.204, 5.394], [10.538, 6.495, 11.635], [3.431, 13.216, 9.503], [13.848, 12.753, 11.606], [10.679, 9.431, 8.609], [3.273, 7.346, 9.427], [11.614, 11.688, 0.665], [3.275, 11.016, 2.89], [6.432, 13.058, 11.994], [0.651, 5.423, 9.371], [2.97, 3.473, 10.983], [0.852, 2.597, 5.243], [6.389, 8.795, 7.597], [7.684, 11.144, 3.252], [2.562, 5.592, 6.372], [11.114, 12.404, 5.043]]}}, "run_times": ["a learned potential's quench at 0.5 K/ps in LAMMPS, 4 melts to a run, 4 runs (400 atoms): 4,208 to 5,736 s each on 4 vCPUs (AMD EPYC, Intel Xeon).", "a learned potential's quench of 6 small cells in LAMMPS (80 atoms): 251 s on 4 vCPUs (AMD EPYC).", "r²SCAN-D3 relaxation, 6 runs (80 atoms): 159 to 690 s each on 16 vCPUs (AMD EPYC, Intel Xeon).", "r²SCAN-D3 single point, 6 runs (80 atoms): 11 to 33 s each on 16 vCPUs (AMD EPYC, Intel Xeon).", "HSE06 single point, 6 runs (80 atoms): 32 to 87 s each on 16 vCPUs (AMD EPYC, Intel Xeon)."]}